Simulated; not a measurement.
{"property": "hyperfine couplings of a paramagnetic defect, as ESR and ENDOR would see them", "host": "silicon", "formula": "Si", "defect": "an interstitial Cu", "symbol": "Cu_i", "charge": 0, "spin_S": "1/2", "method": "Every coupling is calculated by DFT, and not measured, in the plane-wave PAW program VASP 6.6.1 (a patched build), with the tensors as in Szász, Hornos, Marsman and Gali (Phys. Rev. B 88, 075202). Each is under its method's name: the screened hybrid HSE06; DD-PBE0, an unscreened hybrid with a share of 1/ε∞ = 0.089 of exact exchange (with ε∞ from HSE06 in our DFT code); the meta-GGA r²SCAN; or the GGA PBEsol. With less exact exchange a trapped carrier tends to spread further. The cell has 216 sites, on r²SCAN's lattice from our DFT code, with the Γ point alone, a cutoff of 450 eV and the PAW files Cu_pv and Si_GW. The starting structure and the spin came from an earlier search over sites, shapes and spins, in r²SCAN and HSE06 in our DFT code. HSE06 relaxed it at that spin, aiming at forces under 0.05 eV/Å. Each method was then made self-consistent at that one structure and spin, from HSE06's orbitals. To show the one k-point's error, which is probably smaller in the hybrids, PBEsol was also run on a 2×2×2 Monkhorst–Pack mesh. The contact term includes VASP's perturbative term for the core's polarisation at Cu, which VASP finds with a GGA's potential in every method. It leaves out the frozen core's polarisation at Si. The calculation is scalar-relativistic, with no spin–orbit coupling, and so has no g shift and no orbital term. It has no vibrations either. Nuclear spins, moments and abundances are from EasySpin's table, after Stone (IAEA INDC(NDS)-0658 and 0650).", "lab_check": "For transition-metal guests' own nuclei, the method missed its check against 28 measured couplings: HSE06's median error in a coupling's size was 39%, with 8 within 30%. DD-PBE0's was 39%, r²SCAN's 51% and PBEsol's 48%. Even the 16 d³ and d⁵ ions of V to Fe, which have little orbital moment, were all too small in size in HSE06, by 30 to 57%. The 5 d⁷ and d⁸ ions of Co, Ni and Cu, whose orbital term is left out, were all too large, by 15 to 216%. For nuclei other than transition-metal guests' own, the method passed its check against 73 measured couplings of 45 centres: HSE06's median error in a coupling's size was 7%, with 65 within 30%. DD-PBE0's was 7%, r²SCAN's 10% and PBEsol's 19%. HSE06's median error in 16 measured quadrupole couplings' sizes was 8%, and 58 of 71 centres had the point group of their source's model. Signs weren't checked, and many of the measured values were read from abstracts or from others' tables. Another 8 measured centres have no finished calculation.", "known_error": "In tests in HSE06 on a few centres, the largest coupling of the atom with the most spin changed by up to 7% in a cell twice as large (5 centres, in SiC, AlN, Si₃N₄ and HfO₂), by up to 3% with a higher cutoff and finer grids (9 centres), and by under 1% when relaxed further (10). In the first two of those tests, weaker couplings changed by up to 11% and 6%. All of those were at the Γ point. For five more centres in smaller cells of InGaZnO₄, In₂O₃ and ZnO, three of them at a mean-value point, the higher cutoff and finer grids changed none by over 4%. In narrower gaps the spin reaches further, and the errors are larger: for Se⁺ in Si, in PBEsol, 512 sites on a mesh changed the nearest Si's coupling by about 20%, and a weaker one by over a factor of two. Each PAW file was tested on a few small radicals or free ions, against all-electron X2C in PySCF in the same functional, with the coupling's operator by our own code. Each isotope below has VASP's error in a for the worst test with s-like spin, and for the worst with pure p or d spin, whose a comes from polarisation alone, where there was such a test. Those errors are percentages of the all-electron HSE06 value, and a positive one lies on the side away from zero. With p or d spin, much of r²SCAN's and PBEsol's difference from HSE06 in a is this error in the core's treatment, so b and the atoms' spins compare the functionals more fairly. The field gradients weren't tested in that way. Quadrupole couplings of B, Zn, Ga, Ge and In may be somewhat off. Searching 61 defects again, with three times the random moves, found a lower state at 7 of their 183 stable charges (4%).", "definitions": "Couplings are for H = S·A·I, with the state's whole spin S, and include the sign of the isotope's magnetic moment. The isotropic part a is the contact term. The axial part b is half of the dipolar principal value of largest size, so an axial tensor has a + 2b along its axis and a − b across it. At g = 2, 28.0 MHz splits a line by 1 mT. Vzz is the electric field gradient's principal value of largest size, and η is |Vxx − Vyy|/|Vzz|. In the methods other than HSE06, b and Vzz are from the principal values whose axes lie nearest to HSE06's. An atom's spin is the net spin, in electrons, of all the space that is nearer to it than to any other atom, so a vacancy's is shared among its neighbours. The parts by angular momentum are those within its PAW sphere, which misses much of a diffuse orbital and can take in some of a neighbour's. Places are in Å from the defect's middle. They and the axes are in the Cartesian frame of the primitive cell below. A small v is a vacancy.", "notes": ["In HSE06 22% of the net spin lies on the half of the cell's atoms that are furthest from the defect and from its main spins, so its couplings probably depend on the cell's size."], "structure_in_HSE06": {"in_words": "One Cu lies between the sites, with 10 Si at 2.42 to 2.76 Å.", "atoms_as_element_x_y_z_spin": ["Cu 0.00 0.00 0.00 0.11", "Si 1.41 -1.38 1.40 0.02", "Si -1.40 -1.38 -1.42 0.02", "Si -1.40 1.43 1.39 0.02", "Si 1.40 1.42 -1.41 0.02", "Si 0.00 -2.71 -0.01 0.01", "Si 0.01 0.03 2.73 0.01", "Si -2.73 0.03 -0.01 0.01", "Si 2.74 0.02 -0.01 0.01", "Si 0.00 0.02 -2.75 0.01", "Si 0.00 2.76 -0.01 0.01"]}, "spin_on_all_atoms_by_element": {"HSE06": {"Cu": 0.1, "Si": 0.89}, "DD-PBE0": {"Cu": 0.1, "Si": 0.9}, "r²SCAN": {"Cu": 0.11, "Si": 0.89}, "PBEsol": {"Cu": 0.09, "Si": 0.91}, "PBEsol on the mesh": {"Cu": 0.09, "Si": 0.91}}, "isotopes": {"⁶³Cu": {"I": "3/2", "γ/2π_MHz/T": 11.3, "Q_barn": -0.22, "natural_abundance_percent": 69.17, "tests_on_radicals": {"with pure d spin": {"all_electron_a_in_HSE06_MHz": -367, "VASP's_error_percent": {"HSE06": -21, "r²SCAN": 2}}, "with s-like spin": {"all_electron_a_in_HSE06_MHz": 5937, "VASP's_error_percent": {"HSE06": 1, "r²SCAN": 1, "PBEsol": 3}}, "VASP's_error_in_b_in_HSE06_percent": 6}}, "²⁹Si": {"I": "1/2", "γ/2π_MHz/T": -8.465, "natural_abundance_percent": 4.6832, "tests_on_radicals": {"with s-like spin": {"all_electron_a_in_HSE06_MHz": -416, "VASP's_error_percent": {"HSE06": 1, "r²SCAN": -5, "PBEsol": 2}}, "with pure p spin": {"all_electron_a_in_HSE06_MHz": -145, "VASP's_error_percent": {"HSE06": 3, "r²SCAN": -15, "PBEsol": 8}}, "VASP's_error_in_b_in_HSE06_percent": -1}}}, "about_the_shells": "No symmetry was imposed on the runs. The approximate point group has those of the crystal's operations that keep the nearby atoms within 0.07 Å (0.2 Å in a flexible network, if its bonds match), and the main spins and their couplings within 15%, in HSE06 or on a mesh if one was run. Spins and tensors are averaged over it, since the supercell and its k-point often have less symmetry than the defect. Where they split like nuclei by more than that, the group found is too low. A shell is the nuclei of one element that lie about as far from the defect's middle and whose principal values match within about 5% of the largest, by symmetry or by chance. Its values are their mean, and its place, neighbours and axis are those of one of them. Only the defect's own atoms, those with the most spin and the most strongly coupled are given, and none that lies nearly as close to the defect's image in the next cell. The values are for one frozen structure, whose spin can be gathered on fewer atoms than ESR finds. A real centre that hops or tunnels between like distortions shows their average, and one on another of the host's sites may differ.", "approximate_point_group": "Td", "shells": [{"nucleus": "⁶³Cu", "count": 1, "role": "the defect's own and the one with the most spin in HSE06", "place_Å": "0.00 0.00 0.00", "neighbours": "10 Si at 2.42 to 2.76 Å", "spin_on_each_atom": {"HSE06": 0.105, "DD-PBE0": 0.102, "r²SCAN": 0.106, "PBEsol": 0.092, "PBEsol on the mesh": 0.086}, "spin_in_its_sphere_in_HSE06": {"s": 0.054, "p": 0.002, "d": -0.009}, "isotropic_a_MHz": {"HSE06": 1445, "DD-PBE0": 1443, "r²SCAN": 1495, "PBEsol": 1314, "PBEsol on the mesh": 1218}, "core's_part_of_a_in_HSE06_MHz": 9.73, "axial_b_MHz": {"HSE06": 0.0, "DD-PBE0": 0.0, "r²SCAN": 0.0, "PBEsol": 0.0, "PBEsol on the mesh": 0.0}, "principal_values_in_HSE06_MHz": [1445, 1445, 1445], "quadrupole_coupling_eQVzz/h_MHz": {"HSE06": 0.0, "DD-PBE0": 0.0, "r²SCAN": 0.0, "PBEsol": 0.0, "PBEsol on the mesh": 0.0}}, {"nucleus": "²⁹Si", "count": 4, "place_Å": "-2.76 -2.74 -2.78", "from_the_nearest_atom_with_the_most_spin_Å": 4.78, "neighbours": "4 Si at 2.35 to 2.36 Å", "spin_on_each_atom": {"HSE06": 0.027, "DD-PBE0": 0.027, "r²SCAN": 0.029, "PBEsol": 0.025, "PBEsol on the mesh": 0.024}, "spin_in_its_sphere_in_HSE06": {"s": 0.007, "p": 0.007}, "isotropic_a_MHz": {"HSE06": -66.5, "DD-PBE0": -63.4, "r²SCAN": -65.4, "PBEsol": -59.7, "PBEsol on the mesh": -54.2}, "axial_b_MHz": {"HSE06": -2.11, "DD-PBE0": -2.22, "r²SCAN": -2.32, "PBEsol": -1.96, "PBEsol on the mesh": -1.93}, "principal_values_in_HSE06_MHz": [-70.7, -64.4, -64.4], "axis_of_b_in_HSE06": "0.58 0.58 0.58"}, {"nucleus": "²⁹Si", "count": 4, "place_Å": "-1.40 -1.38 -1.42", "from_the_nearest_atom_with_the_most_spin_Å": 2.42, "neighbours": "4 Si at 2.36 to 2.39 Å and 1 Cu at 2.42 Å", "spin_on_each_atom": {"HSE06": 0.016, "DD-PBE0": 0.017, "r²SCAN": 0.017, "PBEsol": 0.017, "PBEsol on the mesh": 0.016}, "spin_in_its_sphere_in_HSE06": {"s": 0.003, "p": -0.001, "d": 0.004}, "isotropic_a_MHz": {"HSE06": -27.8, "DD-PBE0": -29.1, "r²SCAN": -27.6, "PBEsol": -27.3, "PBEsol on the mesh": -23.1}, "axial_b_MHz": {"HSE06": 0.38, "DD-PBE0": 0.26, "r²SCAN": 0.47, "PBEsol": 0.07, "PBEsol on the mesh": 0.07}, "principal_values_in_HSE06_MHz": [-28.2, -28.2, -27.1], "axis_of_b_in_HSE06": "0.58 0.58 0.58"}, {"nucleus": "²⁹Si", "count": 4, "place_Å": "-2.72 -2.70 2.71", "from_the_nearest_atom_with_the_most_spin_Å": 4.69, "neighbours": "4 Si at 2.36 Å", "spin_on_each_atom": {"HSE06": 0.004, "DD-PBE0": 0.004, "r²SCAN": 0.004, "PBEsol": 0.005, "PBEsol on the mesh": 0.005}, "spin_in_its_sphere_in_HSE06": {"s": 0.003}, "isotropic_a_MHz": {"HSE06": -25.7, "DD-PBE0": -25.0, "r²SCAN": -24.9, "PBEsol": -26.9, "PBEsol on the mesh": -24.8}, "axial_b_MHz": {"HSE06": -0.34, "DD-PBE0": -0.3, "r²SCAN": -0.41, "PBEsol": -0.24, "PBEsol on the mesh": -0.13}, "principal_values_in_HSE06_MHz": [-26.4, -25.4, -25.4], "axis_of_b_in_HSE06": "0.58 0.58 -0.58"}, {"nucleus": "²⁹Si", "count": 6, "place_Å": "0.00 -2.71 -0.01", "from_the_nearest_atom_with_the_most_spin_Å": 2.71, "neighbours": "4 Si at 2.36 to 2.39 Å and 1 Cu at 2.71 Å", "spin_on_each_atom": {"HSE06": 0.01, "DD-PBE0": 0.011, "r²SCAN": 0.01, "PBEsol": 0.011, "PBEsol on the mesh": 0.012}, "spin_in_its_sphere_in_HSE06": {"s": 0.002, "p": -0.001, "d": 0.002}, "isotropic_a_MHz": {"HSE06": -21.5, "DD-PBE0": -21.7, "r²SCAN": -20.5, "PBEsol": -21.0, "PBEsol on the mesh": -16.5}, "axial_b_MHz": {"HSE06": -0.27, "DD-PBE0": -0.18, "r²SCAN": -0.32, "PBEsol": -0.07, "PBEsol on the mesh": 0.01}, "principal_values_in_HSE06_MHz": [-22.1, -21.5, -21.0]}, {"nucleus": "²⁹Si", "count": 4, "caution": "Some of these results are doubtful; see the notes after them.", "place_Å": "-4.08 4.11 -4.10", "from_the_nearest_atom_with_the_most_spin_Å": 7.09, "neighbours": "4 Si at 2.36 Å", "spin_on_each_atom": {"HSE06": 0.002, "DD-PBE0": 0.002, "r²SCAN": 0.002, "PBEsol": 0.003, "PBEsol on the mesh": 0.002}, "spin_in_its_sphere_in_HSE06": {"s": 0.001}, "isotropic_a_MHz": {"HSE06": -6.62, "DD-PBE0": -6.49, "r²SCAN": -6.23, "PBEsol": -6.19, "PBEsol on the mesh": -2.32}, "axial_b_MHz": {"HSE06": -0.06, "DD-PBE0": -0.06, "r²SCAN": -0.08, "PBEsol": -0.06, "PBEsol on the mesh": -0.04}, "principal_values_in_HSE06_MHz": [-6.75, -6.55, -6.55], "axis_of_b_in_HSE06": "0.58 -0.58 0.58", "notes_on_the_results": {"caution": ["Between the one k-point and the mesh, PBEsol differs by over a third in this shell's largest hyperfine coupling, so every method is rough there."]}}, {"nucleus": "²⁹Si", "count": 12, "place_Å": "-1.36 6.83 6.80", "from_the_nearest_atom_with_the_most_spin_Å": 9.73, "neighbours": "4 Si at 2.35 to 2.36 Å", "spin_on_each_atom": {"HSE06": 0.005, "DD-PBE0": 0.005, "r²SCAN": 0.005, "PBEsol": 0.005, "PBEsol on the mesh": 0.004}, "spin_in_its_sphere_in_HSE06": {"p": 0.001}, "isotropic_a_MHz": {"HSE06": -3.49, "DD-PBE0": -3.41, "r²SCAN": -3.59, "PBEsol": -3.25, "PBEsol on the mesh": -5.09}, "axial_b_MHz": {"HSE06": -0.28, "DD-PBE0": -0.29, "r²SCAN": -0.32, "PBEsol": -0.27, "PBEsol on the mesh": -0.11}, "principal_values_in_HSE06_MHz": [-4.05, -3.3, -3.11], "axis_of_b_in_HSE06": "0.98 0.13 0.13"}, {"nucleus": "²⁹Si", "count": 12, "place_Å": "-1.36 6.83 1.35", "from_the_nearest_atom_with_the_most_spin_Å": 7.09, "neighbours": "4 Si at 2.36 Å", "spin_on_each_atom": {"HSE06": 0.004, "DD-PBE0": 0.004, "r²SCAN": 0.004, "PBEsol": 0.004, "PBEsol on the mesh": 0.003}, "isotropic_a_MHz": {"HSE06": -2.16, "DD-PBE0": -2.09, "r²SCAN": -2.38, "PBEsol": -2.05, "PBEsol on the mesh": -2.55}, "axial_b_MHz": {"HSE06": -0.21, "DD-PBE0": -0.2, "r²SCAN": -0.24, "PBEsol": -0.2, "PBEsol on the mesh": -0.1}, "principal_values_in_HSE06_MHz": [-2.59, -2.01, -1.89], "axis_of_b_in_HSE06": "0.70 0.16 -0.70"}], "agreement_between_methods": {"about": "Each is against HSE06. The overlap is 1 − Σ|s − s′|/Σ(|s| + |s′|) over all atoms, and is 1 where their spins are the same. The counts and the mean are over the shells above that have a principal value of 5 MHz or more in HSE06, and the mean is of the changes' sizes, in the principal value whose axis lies nearest to that of HSE06's largest.", "DD-PBE0": {"overlap_of_the_atoms'_spins": 0.99, "shells_with_the_same_sign_of_a": "6 of 6", "same_strongest_shell": true, "mean_change_in_the_largest_principal_value_percent": 2}, "r²SCAN": {"overlap_of_the_atoms'_spins": 0.98, "shells_with_the_same_sign_of_a": "6 of 6", "same_strongest_shell": true, "mean_change_in_the_largest_principal_value_percent": 3}, "PBEsol": {"overlap_of_the_atoms'_spins": 0.97, "shells_with_the_same_sign_of_a": "6 of 6", "same_strongest_shell": true, "mean_change_in_the_largest_principal_value_percent": 6}}, "host_crystal": {"space_group": "Fd-3m", "primitive_cell_Å": ["0.0000 2.7221 -2.7221", "-2.7221 -2.7221 0.0000", "0.0000 2.7221 2.7221"], "supercell_matrix": [[-3, -6, -3], [-3, 0, 3], [-3, 0, -3]], "nearest_image_Å": 16.3}, "run_times": ["a rough start in PBEsol or PBEsol+U, an HSE06 relaxation, and the couplings in HSE06 and then in the three other methods, and in PBEsol on a mesh, in VASP (217 atoms): 6,150 s on 32 vCPUs (Intel Xeon)."]}